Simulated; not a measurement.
{"formula": "Si", "space_group": "Cm", "property": "Bader charges", "method": {"name": "r²SCAN, with Bader's analysis of the density", "program": "our DFT code", "known_error": "In our tests on over 100 crystals, our DFT code's and VASP's mean charges of an element differed by 0.01 e in the median, and by about 0.3 e at most, in perchlorates, where our DFT code's match a calculation with all the electrons."}, "notes": ["Sites are numbered by element in the order of the structure's list, and are given only where an element's atoms differ by 0.05 e or more.", "A Bader charge is not an oxidation state: in a salt it's usually smaller, and in an alloy it also counts how the atoms share the space.", "Our own script averages the atoms' charges, and gives any maximum of the density on a bond between two like atoms of a non-metal or metalloid to those atoms.", "The remaining notes are on the crystal's structure and ground state.", "The gap in r²SCAN is typically 20 to 30% too narrow, by our tests."], "caution": "The crystal's structure or ground state is in some doubt; see the notes after the results.", "values": {"mean_charges_e": {"Si": 0.0}, "charges_of_unlike_sites_e": {"Si1": 0.01, "Si2": 0.01, "Si3": 0.05, "Si4": -0.03, "Si5": 0.01, "Si6": -0.03, "Si7": 0.0, "Si8": 0.01, "Si9": -0.02, "Si10": 0.01}, "mean_basin_volumes_Å3": {"Si": 21.4}}, "structure": {"cell": {"a": 8.826, "b": 11.481, "c": 7.56, "beta": 116.57}, "sites": [["Si", "2a", 0, 0, 0], ["Si", "2a", 0.0192, 0, 0.4763], ["Si", "2a", 0.162, 0, 0.8235], ["Si", "2a", 0.2074, 0, 0.3316], ["Si", "4b", 0.0361, 0.3962, 0.7708], ["Si", "4b", 0.0605, 0.3997, 0.2595], ["Si", "4b", 0.3152, 0.3439, 0.9853], ["Si", "4b", 0.3316, 0.3435, 0.3134], ["Si", "4b", 0.3723, 0.1502, 0.9343], ["Si", "4b", 0.4117, 0.154, 0.4353]], "relaxed_in": "r²SCAN", "starting_structure": "a calculated one from the Open Quantum Materials Database"}, "ground_state": {"method": "r²SCAN", "program": "our DFT code", "energy_above_hull_meV_per_atom": 87, "magnetic_order": "none"}, "notes_on_the_results": {"notes": ["The remaining notes are on the crystal's structure and ground state.", "Another structure of this formula, a measured one (COD 4104917) in space group Fd-3m, lies 87 meV per atom below the crystal."]}, "run_times": {"this_property": ["Our DFT code, r²SCAN single point with Bader charges (16 atoms, 5×5×5 k-mesh): 20 s on 16 vCPUs (Intel Xeon)."]}}